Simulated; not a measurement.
{"material": "amorphous Ga₂O₃", "defect": "Li in place of Ga", "method": "These results are calculated by density functional theory, in the hybrid HSE06 unless a key names another functional. The film is modelled by 6 periodic cells, with no surface, which were chosen from 8 for a low energy and a wide gap. First the learned potential PET-MAD-S 1.6 quenched them from the melt at about 50 K/ps, with springs to keep hot anions from pairing. r²SCAN then aged each by keeping whichever of over 100 local disturbances lowered it, and r²SCAN+rVV10 relaxed it to zero stress. Plain r²SCAN then relaxed its atoms once more. Each site is a random Ga atom of a cell. The film only relaxes about the defect, and isn't melted or annealed with it, so an impurity that was there during growth may be bonded otherwise. Our plane-wave PAW DFT code relaxed each charge at fixed volume and spin, first in r²SCAN (500 eV) from distorted starts and from the neighbouring charges' structures, and then in HSE06 (450 eV) from the best of those, at the k-point (¼, ¼, ¼), with Γ too for the band edges. Spin–orbit coupling and zero-point motion are left out. Charged cells have Kumagai and Oba's correction, and vertical levels that of Gake et al., both in our own code, with the film's dielectric constants from perturbation theory in r²SCAN, at Γ in one to three of its cells. A carrier that is trapped away from the defect gets a point charge of its own, even in a neutral cell. Where such a neutral has one pair and no spin, the defect's point charge is shifted by the dipole of the ions' moves. With a distant carrier the correction is rough, and can be off by more than the error stated below.", "known_error": "In our tests, mostly on vacancies, H and main-group guests in oxides and nitrides, a site's thermodynamic level in HSE06 moved by 0.05 eV in VASP at the same structures (root mean square), by 0.2 in a cell four times as large, and by 0.2 with 60% more starts, which moved a mean of six sites by 0.1. Most hardly moved, and a few by 1 eV or more. Those starts moved HSE06's vertical levels by 0.4 eV, and formation energies in both HSE06 and r²SCAN by 0.2, apart from two sites in Si₃N₄. Where we compared them, HSE06's gaps of such cells lay from about 1.5 eV under measured ones (SiO₂ and AlN) to about 1 over (Nb₂O₅), so whether a level near an edge is in a real film's gap isn't settled.", "check_against_measurements": "In HSE06, eleven vertical levels in amorphous oxides were 0.9 eV from measured absorption, photoemission and detrapping energies (root mean square), which misses our bar of 0.6, though an absorption also has the attraction that these leave out. The error in a change was 1.2 eV, against 2.1 for predicting none. HSE06's thermodynamic levels in two silicate glasses failed against redox potentials in melts: under 80% of pairs were in order, and changes were worse than predicting none. A melt compensates each charge and these cells don't, and the errors follow the defect's charge, by about 1 eV for each unit.", "definitions": "A level is the Fermi level at which two relaxed charges are equal in energy, whatever barrier lies between them. A vertical level keeps the atoms of its first charge, and has no attraction between electron and hole. Each method's edges are its own highest filled and lowest empty levels of the same cell with nothing added. They can be tail states, and they and the film's own traps can lie on the miscoordinated atoms that a fast quench leaves. U is the level at which a charge gains an electron less that at which it loses one. It is given only at sites where every carrier is on or beside the defect, and the spin on the Li changes in both steps with no bond between anions made or broken, so its mean needn't be the difference of the mean levels. A carrier counts as spread if under about half of it lies in a sphere of 15 atoms' volume. So small a cell can't hold a shallow, hydrogen-like state. A state with no unpaired electron is spin-restricted. Each method has its own state of each charge, which is the lowest that it found before any correction, except that one with a spread carrier has to be 0.7 eV lower to count, and one with a carrier trapped elsewhere 0.5 eV. Charges that weren't tried can be lower, as the film itself can trap further carriers. A bond is any contact within 0.45 Å of the covalent radii's sum that no third atom bridges at over 80°. But two cations, or two anions, that have two N or O neighbours in common count as bonded only if they share a filled orbital near the gap. Formation energies have the Fermi level at the method's own valence edge, and exchange atoms with bcc Li and α-Ga. They leave out what the glass itself gained, where undoing the defect shows a gain. If the Li held all the change, its formal valence would be the charge plus 3.", "charges_tried": ["0", "−1", "−2"], "sites": 6, "levels": [{"charges": "0/−1", "above_valence_edge_in_hse06_ev": null, "below_conduction_edge_in_hse06_ev": null, "above_valence_edge_by_site_in_hse06_ev": [null, 1.86, 2.16, null, 2.24, 2.38], "above_valence_edge_where_all_carriers_are_on_or_beside_the_defect_in_hse06_ev": null, "above_valence_edge_in_r2scan_ev": null, "notes_on_hse06": ["At 3 of the 6 sites the spin changes on the atoms beside the Li, and hardly on the Li itself.", "At 2 of the 6 sites there is no value, as at charge 0 two holes may do better in the bond that they make in the cell with nothing added, which the search didn't settle.", "At 1 of the 6 sites a carrier lies mainly on the film's atoms beyond the defect's first neighbours at charge 0, in a trap that the film has anyway or that the defect made."]}, {"charges": "−1/−2", "above_valence_edge_in_hse06_ev": {"mean": 1.32, "standard_deviation": 0.22, "sites": 6}, "below_conduction_edge_in_hse06_ev": {"mean": 2.43, "standard_deviation": 0.21, "sites": 6}, "above_valence_edge_by_site_in_hse06_ev": [1.37, 1.35, 1.27, 0.92, 1.6, 1.4], "above_valence_edge_in_r2scan_ev": {"mean": 0.61, "standard_deviation": 0.23, "sites": 6}, "notes_on_hse06": ["At all 6 sites the spin changes on the atoms beside the Li, and hardly on the Li itself."]}, {"charges": "0/−2", "above_valence_edge_in_hse06_ev": null, "below_conduction_edge_in_hse06_ev": null, "above_valence_edge_by_site_in_hse06_ev": [null, 1.6, 1.72, null, 1.92, 1.89], "above_valence_edge_where_all_carriers_are_on_or_beside_the_defect_in_hse06_ev": null, "above_valence_edge_in_r2scan_ev": null, "notes_on_hse06": ["At 2 of the 6 sites there is no value, as at charge 0 two holes may do better in the bond that they make in the cell with nothing added, which the search didn't settle.", "At 1 of the 6 sites a carrier lies mainly on the film's atoms beyond the defect's first neighbours at charge 0, in a trap that the film has anyway or that the defect made."]}], "vertical_levels": [{"from_charge": "−1", "to_charge": "−2", "above_valence_edge_in_hse06_ev": {"mean": 3.26, "standard_deviation": 0.34, "sites": 6}, "below_conduction_edge_in_hse06_ev": {"mean": 0.49, "standard_deviation": 0.32, "sites": 6}, "above_valence_edge_by_site_in_hse06_ev": [3.59, 3.18, 2.99, 3.29, 3.7, 2.81]}, {"from_charge": "−2", "to_charge": "−1", "above_valence_edge_in_hse06_ev": {"mean": 0.38, "sites": 1}, "below_conduction_edge_in_hse06_ev": {"mean": 3.34, "sites": 1}, "above_valence_edge_by_site_in_hse06_ev": [null, 0.38, null, null, null, null], "notes_on_hse06": ["At 5 of the 6 sites there is no value, as a carrier lay away from the defect, the orbital nearest the gap wasn't the defect's, the changed state wasn't found on it, or a calculation failed. Any mean leaves such sites out."]}], "states_in_hse06": [{"charge": "0", "sites_by_where_its_carriers_lie": null, "sites_where_it_is_the_lowest_of_the_charges_tried_somewhere_in_the_gap": 4, "sites_where_the_lowest_charge_is_unknown_as_one_has_no_energy": 2, "sites_by_unpaired_electrons": null, "sites_with_a_new_bond_between_anions": null, "bonds_of_the_added_Li": null, "formation_energy_in_r2scan_ev": null}, {"charge": "−1", "sites_by_where_its_carriers_lie": {"on or beside the defect": 6}, "sites_where_it_is_the_lowest_of_the_charges_tried_somewhere_in_the_gap": 0, "sites_where_the_lowest_charge_is_unknown_as_one_has_no_energy": 2, "sites_by_unpaired_electrons": {"1": 6}, "sites_by_element_with_most_spin": {"O": 6}, "spin_on_the_added_Li_where_the_state_has_unpaired_electrons": {"mean": 0.0, "standard_deviation": 0.0, "sites": 6}, "bonds_of_the_added_Li": {"O": {"mean_number": 4.2, "mean_length_angstrom": 2.01}}, "formation_energy_in_r2scan_ev": {"mean": 4.05, "standard_deviation": 0.44, "sites": 6}}, {"charge": "−2", "sites_where_it_is_the_lowest_of_the_charges_tried_somewhere_in_the_gap": 4, "sites_where_the_lowest_charge_is_unknown_as_one_has_no_energy": 2, "sites_by_unpaired_electrons": {"0": 6}, "bonds_of_the_added_Li": {"O": {"mean_number": 4.2, "mean_length_angstrom": 2.04}}, "formation_energy_in_r2scan_ev": {"mean": 4.66, "standard_deviation": 0.58, "sites": 6}}], "film": {"cells": 6, "atoms_in_a_cell": {"Ga": 42, "O": 63}, "atoms_of_all_its_cells_by_number_of_bonds_in_r2scan": {"Ga": {"4": 111, "5": 120, "6": 21}, "O": {"2": 10, "3": 322, "4": 46}}, "density_in_r2scan_rvv10_g_per_cm3": 5.35, "static_dielectric_constant_in_r2scan": 11.3, "electronic_dielectric_constant_in_r2scan": 3.55, "gap_in_hse06_ev": 3.75, "gap_in_r2scan_ev": 2.55, "cells_found_to_trap_one_hole_stably_with_nothing_added_in_hse06": "6 of 6", "level_of_that_hole_above_valence_edge_in_hse06_ev": {"mean": 0.84, "standard_deviation": 0.19, "sites": 6}, "cells_found_to_trap_one_electron_stably_with_nothing_added_in_hse06": "0 of 6"}, "run_times": ["a batch of r²SCAN relaxations in our DFT code, 89 runs (105 atoms): 14 to 1,172 s each on 16 vCPUs (AMD EPYC, Intel Xeon).", "a batch of r²SCAN single points in our DFT code, 6 runs (105 atoms): 9 to 13 s each on 16 vCPUs (AMD EPYC).", "a batch of HSE06 relaxations in our DFT code, 44 runs (105 atoms): 89 to 2,260 s each on 16 vCPUs (AMD EPYC, Intel Xeon).", "a batch of HSE06 single points in our DFT code, 12 runs (105 atoms): 29 to 635 s each on 16 vCPUs (AMD EPYC).", "a further r²SCAN relaxation in our DFT code, 5 runs: 72 to 124 s each on 8 vCPUs (Intel Xeon).", "a further HSE06 relaxation in our DFT code, 5 runs: 236 to 420 s each on 8 vCPUs (Intel Xeon).", "a further HSE06 relaxation in our DFT code: 172 s on 16 vCPUs (Intel Xeon)."]}